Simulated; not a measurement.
{"formula": "Ba2Au6InAl", "space_group": "C2/m", "property": "electric field gradients and quadrupole couplings", "method": {"name": "r²SCAN", "program": "dft", "known_error": "These runs use's own PAW data, which differ from the ground state's."}, "notes": ["The gradients are for atoms at rest. Vzz is the tensor's principal value of largest size. A coupling is the size of eQVzz/h, for the isotope's tabulated quadrupole moment Q (Stone, IAEA, INDC(NDS)-0833, 2021). A site's number counts its element's sites in the structure's order.", "Spin–orbit coupling is left out, which can move the gradients at and beside Au and In. In our tests it moved some heavy elements' by next to nothing, and Bi's in Bi₂Se₃ by over half."], "caution": "Some of these results are doubtful; see the notes after them.", "structure": {"cell": {"a": 12.381, "b": 6.471, "c": 8.219, "beta": 127.91}, "sites": [["Ba", "4i", 0.2548, 0, 0.8131], ["Au", "4i", 0.2541, 0, 0.3686], ["Au", "8j", 0.0357, 0.2489, 0.3001], ["In", "2a", 0, 0, 0], ["Al", "2d", 0, 0.5, 0.5]], "relaxed_in": "r²SCAN", "starting_structure": "a calculated one from the Alexandria database"}, "values": {"sites": {"Ba": {"Vzz_1e21_V_per_m2": 2.66, "asymmetry": 0.25, "isotope": "137Ba", "quadrupole_coupling_size_MHz": 15.2, "highest_NQR_line_MHz": 7.66}, "Au1": {"Vzz_1e21_V_per_m2": -18.4, "asymmetry": 0.4, "Vzz_axis": "at 25° to its shortest bond (to Al)", "isotope": "197Au", "quadrupole_coupling_size_MHz": 243, "highest_NQR_line_MHz": 125}, "Au2": {"Vzz_1e21_V_per_m2": -18.9, "asymmetry": 0.56, "Vzz_axis": "towards a neighbouring In", "isotope": "197Au", "quadrupole_coupling_size_MHz": 250, "highest_NQR_line_MHz": 132}, "In": {"Vzz_1e21_V_per_m2": 10.3, "asymmetry": 0.77, "isotope": "115In", "quadrupole_coupling_size_MHz": 193, "highest_NQR_line_MHz": 30.5}, "Al": {"Vzz_1e21_V_per_m2": 2.48, "asymmetry": 0.58, "isotope": "27Al", "quadrupole_coupling_size_MHz": 8.79, "highest_NQR_line_MHz": 2.49}}}, "ground_state": {"method": "r²SCAN", "program": "dft", "energy_above_hull_meV_per_atom": 74, "magnetic_order": "none"}, "notes_on_the_results": {"notes": ["By Löwdin's projections in the DFT code, Au1's d orbitals hold 9.71 electrons, and dxy + dx²−y² − (dxz + dyz)/2 − dz² is +0.07, with z along the axis of Vzz; Au2's d orbitals hold 9.72 electrons, and dxy + dx²−y² − (dxz + dyz)/2 − dz² is +0.07, with z along the axis of Vzz. These counts move charge from anions to cations, so they compare only between sites with like neighbours, and to about 0.03 electron. A positive imbalance makes Vzz more positive, but uneven p orbitals, which aren't counted, often outweigh it.", "The gradient at Au1 and Au2 is less sure than the known error says. Those of linear gold(I) were 11 to 38% too small, and those of square-planar gold(III) up to 1.9 mm/s off, most of all where the measured one is near zero.", "At Ba, In and Al, a coarser mesh of k-points may change the gradient by up to a quarter, or by 0.04 × 10²¹ V/m² where it is small.", "The remaining notes are on the crystal's structure and ground state.", "Started from a learned potential's guess instead, DFT relaxes the crystal into another form, with space group R-3m and 25.64 Å³ per atom, which is 6 meV per atom lower, and which the energy above the hull doesn't count."]}, "run_times": {"this_property": ["r²SCAN single point with electric field gradients (10 atoms, 1,600 k-points): 43 s on 16 vCPUs (Intel Xeon).", "r²SCAN single point with electric field gradients on a coarser k-mesh as a check (10 atoms, 720 k-points): 2.6 min on 4 vCPUs (Intel Xeon).", "r²SCAN single point (10 atoms, 360 k-points): 17 s on 16 vCPUs (AMD EPYC).", "Together these used 27 vCPU-minutes."]}}